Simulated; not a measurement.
{"formula": "Mg6IrBi2", "space_group": "P-62m", "property": "orbital make-up of the electronic states", "method": {"name": "r²SCAN, with Löwdin's projections of the states", "program": "our DFT code", "known_error": "In our tests on 61 crystals, our DFT code and VASP agreed within 0.05 eV on a centre and 1 point on a share nine times in ten, but another choice of orbitals often changes a share by 10 to 60% of itself, and typically moves a centre by 0.1 eV, or by 0.3 for an early metal's d and 0.7 for a metal's p."}, "notes": ["Our DFT code projects the states on free atoms' orbitals, made orthogonal by Löwdin's method, and our own script averages over energy, so counts and shares are approximate.", "A shell's centre is the mean energy of the middle 80% of its filled states, over all its element's atoms, and its marks are the means around their 10% and 90% points. Its count includes its share of the bonds, so a formally empty shell has one too.", "Energies are from the Fermi level, and states are counted down to −12 eV, or −17 for Bi 6s and Bi 6p. A shell may have gaps between its marks, so its centre is a mean and needn't be a level. Weight in a distant band can pull a mark far out, and the centre too.", "Densities of states are of both spins, and are converged to about 5%, except beside narrow peaks and in dips. Those at the Fermi level are averaged over about 0.1 eV, so beside a steep edge they take in its tail.", "These states are calculated without spin–orbit coupling, which would split Bi 6p and Ir 5d."], "caution": "Some of these results are doubtful; see the notes after them.", "values": {"filled_shells": {"Ir 5d": {"electrons_per_atom": 8.9, "centre_eV": -2.06, "lower_mark_eV": -3.1, "upper_mark_eV": -1.2}, "Bi 6s": {"electrons_per_atom": 1.9, "centre_eV": -11.08, "lower_mark_eV": -11.5, "upper_mark_eV": -7.5}, "Bi 6p": {"electrons_per_atom": 4.7, "centre_eV": -2.57, "lower_mark_eV": -4.6, "upper_mark_eV": -0.6}}, "states_at_the_fermi_level_per_eV_per_atom": 0.49, "mean_states_per_eV_per_atom_in_ranges_from_the_fermi_level": {"−1.5 to 0 eV": 0.47, "−0.3 to 0 eV": 0.44, "0 to 0.3 eV": 0.49, "0 to 1.5 eV": 0.22}, "shares_at_the_fermi_level_percent": {"Bi 6p": 41, "Ir 5d": 6, "Bi 6s": 1, "the rest": 52}, "states_at_the_fermi_level_per_eV_per_atom_of_its_element": {"Ir 5d": 0.28, "Bi 6s": 0.012, "Bi 6p": 0.91}}, "structure": {"cell": {"a": 7.568, "c": 4.146}, "sites": [["Mg", "3f", 0.3566, 0, 0], ["Mg", "3g", 0.7712, 0, 0.5], ["Ir", "1a", 0, 0, 0], ["Bi", "2d", "1/3", "2/3", 0.5]], "relaxed_in": "r²SCAN", "starting_structure": "a calculated one from the Alexandria database"}, "ground_state": {"method": "r²SCAN", "program": "our DFT code", "energy_above_hull_meV_per_atom": 44, "magnetic_order": "none"}, "notes_on_the_results": {"notes": ["Within 1.5 eV of the Fermi level the density of states, per eV and atom and averaged over about 0.1 eV, is highest (0.77) at the lower end of that range. Within 1.5 eV of the Fermi level it is lowest (0.074) at +0.85 eV.", "The rest of the states lies in shells that aren't named, such as most elements' outer s, or in no orbital, as between the atoms. At the Fermi level it is so large that the named shells are a poor description. Most metals' empty p shells aren't projected on, so their neighbours' counts and shares take in part of that weight."]}, "run_times": {"this_property": ["Our DFT code, r²SCAN single point with density of states (9 atoms, 324 k-points, 1,600-point k-mesh for the density of states): 26 s on 16 vCPUs (AMD EPYC)."]}}